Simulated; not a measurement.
{"formula": "Ge2Sb2Te5", "space_group": "Cm", "property": "Mössbauer parameters", "of": {"nucleus": "121Sb"}, "method": {"name": "r²SCAN+rVV10", "program": "dft", "known_error": "These runs use's own PAW data, which differ from the ground state's."}, "notes": ["The parameters are for atoms at rest. Velocities are for the γ ray of 37.13 keV. The coupling is eQVzz, for the ground level's tabulated quadrupole moment Q of −543 mb (Stone, IAEA, INDC(NDS)-0833, 2021). A site's number counts its element's sites in the structure's order.", "Spin–orbit coupling is left out, which can move the gradients at and beside Sb and Te. In our tests it moved some heavy elements' by next to nothing, and Bi's in Bi₂Se₃ by over half."], "caution": "Some of these results are doubtful; see the notes after them.", "values": {"sites": {"Sb1": {"isomer_shift_mm_per_s": -5.36, "quadrupole_coupling_mm_per_s": 3.71, "Vzz_1e21_V_per_m2": -8.47, "asymmetry": 0.17, "Vzz_axis": "towards a neighbouring Te"}, "Sb2": {"isomer_shift_mm_per_s": -5.52, "quadrupole_coupling_mm_per_s": 1.53, "Vzz_1e21_V_per_m2": -3.5, "asymmetry": 0.6, "Vzz_axis": "along b (towards a neighbouring Te)"}}, "mean_isomer_shift_mm_per_s": -5.44}, "structure": {"cell": {"a": 13.703, "b": 6.035, "c": 9.691, "beta": 136.11}, "sites": [["Ge", "2a", 0, 0, 0], ["Ge", "2a", 0.208, 0, 0.8004], ["Sb", "2a", 0.3817, 0, 0.5731], ["Sb", "2a", 0.5973, 0, 0.4206], ["Te", "2a", 0.079, 0, 0.4054], ["Te", "2a", 0.2747, 0, 0.1896], ["Te", "2a", 0.4848, 0, 0.0058], ["Te", "2a", 0.6879, 0, 0.8102], ["Te", "2a", 0.891, 0, 0.6189]], "relaxed_in": "r²SCAN+rVV10", "starting_structure": "a calculated one from the Materials Project"}, "ground_state": {"method": "r²SCAN+rVV10", "program": "dft", "energy_above_hull_meV_per_atom": 58, "magnetic_order": "none"}, "notes_on_the_results": {"notes": ["At Sb2, a coarser mesh of k-points changes the quadrupole coupling by 0.15 mm/s.", "By Löwdin's projections in the DFT code, Sb1's valence shell holds 1.89 s and 2.81 p electrons, of which the p orbital along the axis of Vzz holds 0.96 electrons, and the two across it 0.92 each on average; Sb2's valence shell holds 1.89 s and 2.78 p electrons, of which the p orbital along the axis of Vzz holds 0.94 electrons, and the two across it 0.92 each on average. These counts move charge from anions to cations, so they compare only between sites with like neighbours, and to about 0.03 electron. In our tests an imbalance of under 0.2 electron followed the gradient poorly. In a few test crystals an s electron was worth about −19 mm/s of shift, and a p electron +1.", "The isomer shift is against InSb, from the density at the nucleus by a straight line that is fitted to the measured shifts of 16 sites. How well it ranks similar crystals hasn't been tested.", "The remaining notes are on the crystal's structure and ground state.", "The ground state's bands, in r²SCAN+rVV10, touch or overlap only slightly, and that functional can close a real gap."]}, "run_times": {"this_property": ["r²SCAN+rVV10 single point with electric field gradients (9 atoms, 1,440 k-points): 69 s on 16 vCPUs (Intel Xeon).", "r²SCAN+rVV10 single point with electric field gradients on a coarser k-mesh as a check (9 atoms, 768 k-points): 4.7 min on 4 vCPUs (Intel Xeon).", "r²SCAN+rVV10 single point (9 atoms, 144 k-points): 58 s on 4 vCPUs (AMD EPYC).", "Together these used 41 vCPU-minutes."]}}